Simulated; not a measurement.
{"formula": "AgIO3", "space_group": "Pbca", "property": "a calculation that gave no result", "of": "the paramagnet's gap, local moments and mass enhancement, from its d electrons' repulsion", "method": {"name": "DFT+DMFT, starting from the crystal as relaxed in r²SCAN+rVV10", "program": "Quantum ESPRESSO 7.5", "settings": {"double_counting": "following", "bands": "pbesol", "kelvin": 600, "anion_u": true}, "in_general": "Dynamical mean-field theory solves open d shells' density–density repulsion by quantum Monte Carlo, without magnetic order, spin–orbit coupling or correlations between atoms. It starts from DFT, with a fixed U lowering anions' p levels. U is from linear response (±0.5 eV), and J 70% of the atom's. Gaps are mostly within 1 eV of measurement (Fe₂O₃'s is nearly doubled), γ within about threefold. Some Mott insulators stay metallic. This calculation starts from PBEsol's bands. In our tests its gaps on r²SCAN's and PBEsol's bands differed by up to about 0.8 eV, either way. On r²SCAN's its γ was lower in 9 of 10 metals, typically by 15%, and so further below measurement in 8. On r²SCAN's bands over a third of the high-spin oxides of Mn, Fe and Co didn't settle, and so got no values. On PBEsol's, the fluoride MnF₂'s gap is 2 to 4 eV too narrow. Quantum ESPRESSO gives the bands and U. TRIQS gives the orbitals and lattice sums, and w2dynamics the Monte Carlo, which TRIQS repeats. Our own scripts run the loop, fit the self-energy, and derive gaps, masses and γ."}, "notes": ["Its times may leave out other runs that it had begun."], "structure": {"cell": {"a": 5.367, "b": 7.411, "c": 15.127}, "sites": [["Ag", "8c", 0.2399, 0.1543, 0.2109], ["I", "8c", 0.2243, 0.5969, 0.9189], ["O", "8c", 0.0133, 0.7099, 0.4137], ["O", "8c", 0.0164, 0.5778, 0.0878], ["O", "8c", 0.1719, 0.0968, 0.8037]], "relaxed_in": "r²SCAN+rVV10", "starting_structure": "a calculated one from the Materials Project"}, "notes_on_the_results": {"notes": ["In PBEsol without spin, the d shell of Ag has under 0.25 states in the nearest 1.5 eV of the filled bands or of the empty ones. That is this method's cut-off, so it finds no open shell to correlate."]}, "run_times": {"this_calculation": ["Quantum ESPRESSO, PBEsol ground state with its orbital projections (40 atoms): 2.1 min on 16 vCPUs (AMD EPYC)."]}}